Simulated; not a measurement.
{"formula": "Gd2Fe17N3", "space_group": "R-3m", "property": "magnetic moments under pressure", "method": {"name": "r²SCAN, from cells of slightly less and more volume with the shape and atoms relaxed, at 0 K", "program": "dft", "known_error": "In our tests of r²SCAN on three strongly magnetic metals, the net moment's fall with pressure was within 12% of the measured one in two of them, but three times too small in YFe₂, and in 29 crystals whose d ln m/d ln V was 1 or more, another meta-GGA found no magnetic order in half, and typically differed by a factor of two in the rest."}, "notes": ["The remaining notes are on the crystal's structure and ground state.", "r²SCAN can give a metal moments that are too large, or that the real one lacks, and can choose the wrong order.", "r²SCAN puts the magnetic metals Cr, Fe and Co too low in energy beside many of their compounds, so this crystal's energy above the hull may be too high."], "structure": {"cell": {"a": 8.72, "c": 12.59}, "sites": [["Gd", "6c", 0, 0, 0.3416], ["Fe", "6c", 0, 0, 0.0956], ["Fe", "9d", 0.5, 0, 0.5], ["Fe", "18f", 0.2827, 0, 0], ["Fe", "18h", 0.1621, 0.8379, 0.1799], ["N", "9e", 0.5, 0, 0]], "relaxed_in": "r²SCAN", "starting_structure": "a calculated one from the Open Quantum Materials Database"}, "values": {"log_moment_slope_with_log_volume": 0.5, "hydrostatic_bulk_modulus_GPa": 152}, "ground_state": {"method": "r²SCAN", "program": "dft", "energy_above_hull_meV_per_atom": 92, "magnetic_order": "ferrimagnetic"}, "notes_on_the_results": {"notes": ["With 2% less and more volume (steps of 0.02 in ln V), and the shape and atoms relaxed, in the same magnetic order, the pressure changes by +3.14 and −2.95 GPa, which is a bulk modulus of 152 GPa. Each 1% of volume changes a by 0.37% and c by 0.26%.", "The integral of the spin density's size, which is 3.01 μB per atom, changes by −1.04% when squeezed and by +0.94% when stretched, so d ln m/d ln V is 0.50. The net moment changes by −0.498 and +0.410 μB per formula unit."]}, "run_times": {"this_property": ["r²SCAN relaxation in a fixed cell, 5 runs (22 atoms, 400 k-points, spin-polarised): from 29 s (2 steps) to 2.4 min (4 steps) on 16 vCPUs, summing to 8.5 min."]}}